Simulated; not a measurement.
{"formula": "Mg2NbPt9", "space_group": "P4/mmm", "property": "electric field gradients and quadrupole couplings", "method": {"name": "r²SCAN", "program": "dft", "known_error": "These runs use's own PAW data, which differ from the ground state's."}, "notes": ["The gradients are for atoms at rest. Vzz is the tensor's principal value of largest size. A coupling is the size of eQVzz/h, for the isotope's tabulated quadrupole moment Q (Stone, IAEA, INDC(NDS)-0833, 2021). A site's number counts its element's sites in the structure's order.", "Spin–orbit coupling is left out, which can move the gradients at and beside Pt. In our tests it moved some heavy elements' by next to nothing, and Bi's in Bi₂Se₃ by over half."], "caution": "Some of these results are doubtful; see the notes after them.", "values": {"sites": {"Mg": {"Vzz_1e21_V_per_m2": 0.1, "asymmetry": 0.0, "isotope": "25Mg", "quadrupole_coupling_size_MHz": 0.473, "highest_NQR_line_MHz": 0.142}, "Nb": {"Vzz_1e21_V_per_m2": -0.85, "asymmetry": 0.0, "isotope": "93Nb", "quadrupole_coupling_size_MHz": 6.59, "highest_NQR_line_MHz": 1.1}, "Pt1": {"Vzz_1e21_V_per_m2": -8.46, "asymmetry": 0.0, "Vzz_axis": "along c"}, "Pt2": {"Vzz_1e21_V_per_m2": -7.21, "asymmetry": 0.39, "Vzz_axis": "at right angles to c"}, "Pt3": {"Vzz_1e21_V_per_m2": -5.22, "asymmetry": 0.0, "Vzz_axis": "along c"}, "Pt4": {"Vzz_1e21_V_per_m2": -5.58, "asymmetry": 0.11, "Vzz_axis": "at right angles to c"}}}, "structure": {"cell": {"a": 3.944, "c": 11.803}, "sites": [["Mg", "2g", 0, 0, 0.3379], ["Nb", "1a", 0, 0, 0], ["Pt", "1c", 0.5, 0.5, 0], ["Pt", "2e", 0, 0.5, 0.5], ["Pt", "2h", 0.5, 0.5, 0.3334], ["Pt", "4i", 0, 0.5, 0.1648]], "relaxed_in": "r²SCAN", "starting_structure": "a calculated one from the Alexandria database"}, "ground_state": {"method": "r²SCAN", "program": "dft", "energy_above_hull_meV_per_atom": 3, "magnetic_order": "none"}, "notes_on_the_results": {"notes": ["At Pt2, a coarser mesh of k-points changes the gradient by 6%.", "By Löwdin's projections in the DFT code, Pt1's d orbitals hold 8.92 electrons, and dxy + dx²−y² − (dxz + dyz)/2 − dz² is −0.05, with z along the axis of Vzz; Pt2's d orbitals hold 9.09 electrons, and dxy + dx²−y² − (dxz + dyz)/2 − dz² is +0.16, with z along the axis of Vzz; Pt4's d orbitals hold 8.98 electrons, and dxy + dx²−y² − (dxz + dyz)/2 − dz² is +0.05, with z along the axis of Vzz. These counts move charge from anions to cations, so they compare only between sites with like neighbours, and to about 0.03 electron. A positive imbalance makes Vzz more positive, but uneven p orbitals, which aren't counted, often outweigh it.", "The gradient at Pt1, Pt2, Pt3 and Pt4 is what is left of large parts that cancel.", "At Mg and Nb, a coarser mesh of k-points may change the gradient by up to a quarter, or by 0.04 × 10²¹ V/m² where it is small.", "We haven't compared a gradient at Pt1, Pt2, Pt3 and Pt4 with measurement, so the known error doesn't cover it."]}, "run_times": {"this_property": ["r²SCAN single point with electric field gradients (12 atoms, 1,014 k-points): 75 s on 4 vCPUs (Intel Xeon).", "r²SCAN single point with electric field gradients on a coarser k-mesh as a check (12 atoms, 486 k-points): 20 s on 4 vCPUs (Intel Xeon).", "r²SCAN single point (12 atoms, 486 k-points): 33 s on 4 vCPUs (AMD EPYC).", "Together these used 8.5 vCPU-minutes."]}}